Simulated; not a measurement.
{"formula": "Al2Se2BrCl", "space_group": "Cm", "property": "relaxed structure and formation energy", "method": {"name": "r²SCAN+rVV10", "program": "dft", "known_error": "On crystals of molecules or chains in our tests, it missed measured formation enthalpies by 0.07 eV per atom and volumes by 3% on average. Its competing phases and elements may have used any of our builds. Put on one zero, their energies agreed within 0.13 meV per atom in nine of ten, but about one magnetic run in fifty ended in another state."}, "notes": ["The hull is built from a list of measured and predicted phases of these elements, in the same method. Most of those were relaxed by a learned potential and then loosely by DFT, which in a few left the potential's cell as it was.", "A label such as Al1 counts that element's sites, in the structure's order.", "The formation energy is relative to fcc Al, trigonal Se, solid Br₂ and Cl₂ molecules.", "Our list of phases has no other structure of this formula, so none was compared.", "The gap in r²SCAN+rVV10 is typically 20 to 30% too narrow, by our tests."], "structure": {"cell": {"a": 14.298, "b": 3.799, "c": 6.752, "beta": 117.53}, "sites": [["Al", "2a", 0, 0, 0], ["Al", "2a", 0.3521, 0, 0.1012], ["Se", "2a", 0.544, 0, 0.2509], ["Se", "2a", 0.8072, 0, 0.8506], ["Br", "2a", 0.2935, 0, 0.3591], ["Cl", "2a", 0.0571, 0, 0.7634]], "relaxed_in": "r²SCAN+rVV10", "before_relaxation": {"source": "a calculated one from the Open Quantum Materials Database", "space_group": "Cm", "cell": {"a": 15.039, "b": 3.825, "c": 7.216, "beta": 111.32}, "sites": [["Al", "2a", 0, 0, 0], ["Al", "2a", 0.357, 0, 0.1], ["Se", "2a", 0.5329, 0, 0.2279], ["Se", "2a", 0.8236, 0, 0.8712], ["Br", "2a", 0.2877, 0, 0.3313], ["Cl", "2a", 0.0643, 0, 0.7841]]}}, "values": {"formation_energy_eV_per_atom": -1.245, "energy_above_hull_meV_per_atom": 9, "cohesive_energy_eV_per_atom": 3.86, "band_gap_eV": 3.66, "gap_is_direct": false, "least_direct_gap_eV": 3.69, "density_g_per_cm3": 3.34, "volume_Å3_per_atom": 27.1, "magnetic_order": "none", "dimensions_of_bonding": 1, "is_polar": true, "nearest_neighbours_Å": {"Al–Cl": 2.1, "Al–Br": 2.25, "Al–Se": 2.42}, "neighbours": {"Al1": "1 Cl at 2.10 Å and 3 Se (2 at 2.43 and 1 at 2.46 Å) [AlClSe₃ tetrahedron, angles 100 to 118°]", "Al2": "1 Br at 2.25 Å and 3 Se (2 at 2.42 and 1 at 2.45 Å) [AlBrSe₃ tetrahedron, angles 100 to 118°]", "Se1": "3 Al (2 at 2.43 and 1 at 2.45 Å)", "Se2": "3 Al (2 at 2.42 and 1 at 2.46 Å)", "Br": "1 Al at 2.25 Å", "Cl": "1 Al at 2.10 Å"}, "shortest_distances_of_other_pairs_Å": {"Al–Al": 3.14}, "lowest_mixture_of_other_formulas": [{"formula": "AlSeBr", "space_group": "Pnma", "share_of_atoms": 0.5, "formation_energy_eV_per_atom": -1.13, "structure_is_from": "our own calculations"}, {"formula": "Al2Se3", "space_group": "Pnma", "share_of_atoms": 0.278, "formation_energy_eV_per_atom": -0.996, "structure_is_by_analogy": true}, {"formula": "AlCl3", "space_group": "C2/m", "share_of_atoms": 0.222, "formation_energy_eV_per_atom": -1.856, "structure_is_from": "the Materials Project"}], "energy_above_that_mixture_meV_per_atom": 9}, "notes_on_the_results": {"notes": ["DFT reaches this structure both by itself and after a learned potential has taken the relaxation's first steps. No distortion of lower symmetry was looked for, except any that an order of spins or orbitals brings, so the crystal may be unstable against one.", "Through its 3 Se and 1 Cl, Al1 shares edges with 2 Al, and corners with 2 Al (Al–Se–Al 103°). Through its 3 Se and 1 Br, Al2 shares edges with 2 Al, and corners with 2 Al (Al–Se–Al 103°).", "The strongest bonds, judged by their lengths, form chains, and the shortest contact between those is Se–Br at 3.75 Å.", "The Al₂Se₃ in the mixture lies 5 meV per atom below a measured form, which is in space group Cc (COD 2310488).", "No moments survive from a start with parallel spins.", "The band gap is indirect, from a point near k = (0, 0.09, 0) to the zone-boundary point k = (1, 0, 0). The least direct gap lies at Γ. Here k is in the reciprocal axes of the conventional cell."]}, "run_times": {"relaxation_and_ground_state": ["The learned potential PET-MAD, first guess at the structure, which DFT may not use (6 atoms): 16 s on 4 vCPUs (AMD EPYC).", "r²SCAN+rVV10 single point, 2 runs (6 atoms, spin-polarised): 16 s (48 k-points) and 20 s (60 k-points) on 4 vCPUs (Intel Xeon).", "r²SCAN+rVV10 relaxation, 3 runs (6 atoms): from 14 s (36 k-points, 7 steps) to 25 s (48 k-points, 7 steps) on 4 vCPUs (Intel Xeon), summing to 62 s.", "r²SCAN+rVV10 relaxation (6 atoms, 240 k-points, 2 steps): 7 s on 16 vCPUs (AMD EPYC).", "r²SCAN+rVV10 single point with band energies, 4 runs (6 atoms, 60 k-points): from 13 s (bands at 15 k-points) to 18 s (bands at 112 k-points) on 4 vCPUs (Intel Xeon), summing to 60 s.", "Together these used 13 vCPU-minutes."]}}